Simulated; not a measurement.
{"formula": "CaMg6Zr", "space_group": "P4/mmm", "property": "plasma frequency and Fermi velocity", "method": {"name": "r²SCAN", "program": "The DFT code and BoltzTraP2 26.3.1", "known_error": "In our tests on 28 metals, its plasma frequencies missed the measured ones by 13% in the median and were mostly too high, most of all in the magnets Fe and FeSn, at 1.7 and 2.6 times the measured."}, "notes": ["BoltzTraP2 interpolated the bands from 2370 irreducible k-points. The sums over the Fermi surface are at 300 K, without spin–orbit coupling. The plasma frequency is Drude's, unscreened. All electrons are taken to have one mean free path λ, which isn't calculated. Correlations that make electrons heavier are left out.", "These are the figures of the magnetic order that is given, and can change much with that order.", "The remaining notes are on the crystal's structure and ground state.", "r²SCAN can give a metal moments that are too large, or that the real one lacks, and can choose the wrong order."], "caution": "The crystal's structure or ground state is in some doubt; see the notes after the results.", "values": {"plasma_frequency_eV": 2.73, "rms_fermi_velocity_1e5_m_per_s": 3.75, "resistivity_times_mean_free_path_1e-16_ohm_m2": 27.2, "lowest_plasma_frequency_eV": 2.28, "highest_plasma_frequency_eV": 2.92, "resistivity_times_mean_free_path_along_best_axis_1e-16_ohm_m2": 24.1, "resistivity_times_mean_free_path_along_worst_axis_1e-16_ohm_m2": 36.5}, "structure": {"cell": {"a": 6.497, "c": 4.608}, "sites": [["Ca", "1a", 0, 0, 0], ["Mg", "2f", 0, 0.5, 0], ["Mg", "4k", 0.2629, 0.2629, 0.5], ["Zr", "1c", 0.5, 0.5, 0]], "relaxed_in": "r²SCAN", "starting_structure": "a calculated one from the Alexandria database"}, "ground_state": {"method": "r²SCAN", "program": "dft", "energy_above_hull_meV_per_atom": 66, "magnetic_order": "antiferromagnetic"}, "notes_on_the_results": {"notes": ["The plasma frequency is 2.92 eV in the ab plane and 2.28 along c, with a root mean square of 2.73. On their own k-mesh, these sums have 0.49 states per eV and atom at the Fermi level.", "The resistivity times λ is 24.1 × 10⁻¹⁶ Ω m² in the ab plane and 36.5 along c, with a harmonic mean of 27.2.", "The remaining notes are on the crystal's structure and ground state.", "Learned potentials relaxed some other structures of this formula and put them higher, and DFT didn't calculate them, so one may still be lower."]}, "run_times": {"this_property": ["r²SCAN single point with band energies, 13 runs (16 atoms, 256 k-points, spin-polarised): from 19 s (bands at 30 k-points) to 74 s (bands at 790 k-points) on 16 vCPUs (AMD EPYC), summing to 9.9 min.", "BoltzTraP2, band interpolation and Boltzmann transport, 6 runs (16 atoms, 16 bands): from 3 s (30 irreducible k-points) to 39 s (2,370 irreducible k-points) on 4 vCPUs (Intel Xeon), summing to 64 s.", "Together these used 2.7 vCPU-hours."]}}